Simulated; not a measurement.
{"formula": "Bi2W2O9", "space_group": "Pbcn", "property": "point defect", "of": {"defect": "interstitial Bi"}, "method": {"name": "DD-RSH-CAM supercell at one k-point, with the atoms held where r²SCAN left them after a search in PBEsol, and corrected for its size", "program": "VASP 6.6.1, with our DFT code for the band gap and the permittivities, and pydefect 0.10.1 for the correction", "known_error": "This sort of defect wasn't checked systematically, but donors' levels deeper than 0.1 eV were 0.4 eV from measured ones on average, and anion vacancies' 0.2 eV."}, "notes": ["Charges from +3 to −1 were calculated, in a supercell of 208 atoms whose images lie 10.9 Å apart. There, at one mean-value k-point, away from Γ, VASP relaxed 19 defect structures with PBEsol, and then, with r²SCAN, the best at each charge that the defect held. A relaxation stops, often at its first step in the second functional, once it is predicted to gain under 4 meV more in the first or 8 meV in the second, and that gain is counted. One that runs out of steps may have up to 50 meV left. The size correction (after Kumagai and Oba) uses a static permittivity of 31 to 56 by axis.", "The search stops at a charge of +3, though the defect has more electrons to lose. So a level may be missing where the Fermi level is low.", "Only its likeliest places were calculated, so a lower one may have been missed. Only the nearest neighbours are listed, so longer bonds may be left out."], "caution": "Some of these results are doubtful; see the notes after them.", "structure": {"cell": {"a": 23.836, "b": 5.436, "c": 5.458}, "sites": [["Bi", "8d", 0.1963, 0.2282, 0.1342], ["W", "8d", 0.0764, 0.2543, 0.6666], ["O", "4c", 0, 0.6911, 0.25], ["O", "8d", 0.0655, 0.0424, 0.4254], ["O", "8d", 0.0879, 0.4694, 0.9937], ["O", "8d", 0.1515, 0.1809, 0.7268], ["O", "8d", 0.2498, 0.012, 0.4141]], "relaxed_in": "r²SCAN", "starting_structure": "a measured one from the Crystallography Open Database"}, "values": {"host_band_gap_eV": 4.18, "stable_charges": null, "transition_levels": [{"charges": "+3/+1", "above_valence_band_eV": null, "below_conduction_band_eV": null}, {"charges": "+1/-1", "above_valence_band_eV": null, "below_conduction_band_eV": null}]}, "ground_state": {"method": "r²SCAN", "program": "our DFT code", "energy_above_hull_meV_per_atom": 0, "magnetic_order": "none"}, "notes_on_the_results": {"notes": ["VASP then ran DD-RSH-CAM on four of the defect's structures and on the perfect cell, with the atoms held. Those are the states that were stable in r²SCAN or might become so, and the hybrid hasn't tested any other charge. The valence-band top is the perfect cell's highest level, moved by r²SCAN's step from its k-point to the true top, and the gap of 4.2 eV is DD-RSH-CAM's by our DFT code. These values leave out spin–orbit coupling, which narrows the ground state's gap by 0.09 eV. DD-RSH-CAM's share of exact exchange falls from 100% at short range to 18% at long range, which is the inverse of the crystal's electronic permittivity, and is half way between at 0.4 Å. Where a band edge is made of d levels whose shell isn't full, DD-RSH-CAM's gap can be far too wide: by 1 to 3 eV in the monoxides from MnO to NiO (Liu et al., 2020, J. Phys.: Condens. Matter 32, 015502). In our tests it is 0.7 eV too wide in TiO₂, whose shell is empty, and in LiCoO₂, whose cobalt has no moment, it is 6.5 eV where HSE06 gives 4.2.", "As the Fermi level rises through the gap, the defect's charge seems to go from +3 to +1, then −1. (+3/+1) isn't settled: at a charge of +2, the search for a trapped electron found only one that has at most a quarter of its orbital on any one atom, and whose depth this method can't give. Such a carrier can still be a small polaron that one atom shares with its neighbours. By r²SCAN or r²SCAN+rVV10, with the self-interaction taken out, most that we examined had over two thirds of their orbital on seven atoms. Whatever that state's energy, the charges +3 and +1 cross 2.88 eV above the valence-band top and 1.30 eV below the conduction-band bottom. The charge of +1 may not be stable at all, since the state at a charge of +2 may lie lower. (+1/−1) isn't settled, and came out 3.40 eV above the valence-band top and 0.78 eV below the conduction-band bottom. It takes more than one electron at once, but there the charge 0 lies 0.05 eV higher, so near that a negative U isn't shown.", "Counting from the valence-band top, the study from r²SCAN's energies, in HSE06's gap of 3.6 eV, has (+3/+1) unsettled at 2.41 eV; (+1/−1) at 2.88 eV. That puts (+1/−1) 0.69 eV below HSE06's conduction-band bottom. Not all of that study's levels are settled.", "At a charge of +3, it has 8 O at 2.32 to 2.80 Å. At a charge of +1, it has 8 O at 2.25 to 2.68 Å. At a charge of −1, it has 7 O at 2.34 to 2.84 Å.", "At a charge of +1, DD-RSH-CAM leaves a force of 0.9 eV/Å, net of any in the perfect cell, on an atom, so that state might gain up to some tenths of an eV by relaxing.", "The remaining notes are on the crystal's structure and ground state.", "The crystal's relaxation began in space group Pna2_1 with 52 atoms in the primitive cell, and ended within 0.03 Å of the higher symmetry of space group Pbcn.", "Without spin–orbit coupling, a wide gap in r²SCAN of an oxide of Bi is typically within about 10% of the measured edge of absorption."]}, "run_times": {"this_property": ["Our DFT code, r²SCAN DFPT permittivity and Born charges with their ground state (52 atoms, 24 k-points, further k-points of its own for the field's response): 2.2 min on 16 vCPUs (AMD EPYC).", "Our DFT code, RPA@r²SCAN dielectric matrix at one q-point with its ground state (52 atoms, 2 k-points, 2,950 empty bands, 100 eV screening cutoff): 4.1 min on 16 vCPUs (AMD EPYC).", "Our DFT code, DD-RSH-CAM single point (52 atoms, 18 k-points): 6.0 min on 32 vCPUs (AMD EPYC).", "Our DFT code, DD-RSH-CAM's screened stand-in single point with band energies (52 atoms, 18 k-points, bands at 4 k-points): 9.3 min on 32 vCPUs (AMD EPYC).", "Our DFT code, r²SCAN single point (52 atoms, 18 k-points): 45 s on 4 vCPUs (AMD EPYC).", "Our DFT code, r²SCAN single point (52 atoms, 50 k-points): 35 s on 16 vCPUs (AMD EPYC).", "Our DFT code, HSE06 single point with band energies (52 atoms, 18 k-points, bands at 4 k-points): 6.8 min on 32 vCPUs (AMD EPYC).", "Our DFT code, r²SCAN single point with band energies (52 atoms, 30 k-points, bands at 4 k-points): 36 s on 16 vCPUs (AMD EPYC).", "Our DFT code, r²SCAN DFPT Γ-point phonons, permittivity and Born charges with their ground state (52 atoms, 24 k-points, further k-points of its own for the field's response): 12 min on 16 vCPUs (AMD EPYC).", "pydefect, finite-size charge corrections, 32 runs: 3 to 7 s each on 4 vCPUs, summing to 2.1 min.", "Its runs, timed or not, include those on the perfect crystal, and the semilocal search for the defect's structures."]}}